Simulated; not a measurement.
{"formula": "Tl2CeP2S7", "space_group": "P2_1/c", "property": "relaxed structure and ground state", "method": {"name": "HSEsol", "program": "The DFT code and perhaps", "in_general": "The crystal is relaxed with density functional theory in a plane-wave PAW code, using HSEsol, a hybrid of PBEsol with a quarter of exact exchange at short range, with spin. DFT starts from a learned potential's guess (PET-MAD or PET-OMat) where that lies near the starting structure, and from the starting structure too where the guess goes far. A few collinear magnetic orders are tried wherever a moment survives, and the relaxation keeps the starting symmetry unless such an order lowers it. All this is at 0 K, for perfectly ordered crystals, without zero-point energy, spin–orbit coupling, a Hubbard U or long-range dispersion forces. Here r²SCAN relaxes each crystal first and searches its magnetic orders. HSEsol then relaxes it again on a coarser k-mesh, and its energy is corrected to the usual mesh by the change that r²SCAN shows between the two. In HSE06, where we tested it, that leaves an error of about 2 meV per atom in an insulator, and up to 20 in a metal. Where both functionals give a crystal no moments and a gap of over 0.15 eV, and r²SCAN shows that the coarser mesh displaces its structure, that is corrected in the same way.", "caveats": ["Elemental Ce has several states of the f electrons in HSEsol, and we haven't checked that the lowest is found. So a formation energy is less sure than usual.", "Spin–orbit coupling, which is left out, may narrow this gap. In our tests on 202 insulators with thallium, pooled over methods from PBE and r²SCAN to hybrids and G₀W₀, it took 0.15 eV off the gap in the median, and up to 1.0.", "HSEsol keeps HSE06's screening length, which HSE06's authors chose partly by its agreement with 13 solids' measured band gaps, and this crystal may have been among them."]}, "notes": ["Ce's 4f electrons are in the valence. Functionals often place such levels poorly, and we haven't tested HSEsol on them.", "Elemental Ce has several states of the f electrons in HSEsol, and we haven't checked that the lowest is found. So a formation energy is less sure than usual."], "structure": {"cell": {"a": 9.468, "b": 6.668, "c": 20.38, "beta": 109}, "sites": [["Tl", "4e", 0.1979, 0.0158, 0.3224], ["Tl", "4e", 0.2394, 0.528, 0.4906], ["Ce", "4e", 0.3376, 0.0316, 0.652], ["P", "4e", 0.026, 0.0085, 0.4517], ["P", "4e", 0.4384, 0.5087, 0.3351], ["S", "4e", 0.0569, 0.2448, 0.6009], ["S", "4e", 0.0854, 0.7482, 0.0997], ["S", "4e", 0.229, 0.0074, 0.7678], ["S", "4e", 0.2494, 0.0265, 0.484], ["S", "4e", 0.4135, 0.0568, 0.2176], ["S", "4e", 0.4612, 0.7421, 0.4017], ["S", "4e", 0.4874, 0.242, 0.8952]], "relaxed_in": "HSEsol", "starting_structure": "a measured one from the Crystallography Open Database", "before_relaxation": {"space_group": "P2_1/c", "cell": {"a": 9.27, "b": 6.675, "c": 20.486, "beta": 108.41}, "sites": [["Tl", "4e", 0.1752, 0.008, 0.313], ["Tl", "4e", 0.2458, 0.5123, 0.4899], ["Ce", "4e", 0.3383, 0.0226, 0.6518], ["P", "4e", 0.0329, 0.0063, 0.4533], ["P", "4e", 0.4324, 0.5118, 0.3349], ["S", "4e", 0.0519, 0.2447, 0.6005], ["S", "4e", 0.0733, 0.7485, 0.0998], ["S", "4e", 0.2194, 0.0004, 0.7659], ["S", "4e", 0.2609, 0.0204, 0.4885], ["S", "4e", 0.4106, 0.0529, 0.2159], ["S", "4e", 0.4497, 0.7477, 0.3991], ["S", "4e", 0.4736, 0.238, 0.8943]]}}, "values": {"volume_Å3_per_atom": 25.35, "density_g_per_cm3": 4.56, "formation_energy_eV_per_atom": -0.887, "band_gap_eV": 3.1, "least_direct_gap_eV": 3.13, "magnetic_order": "ferromagnetic", "net_spin_moment_μB_per_formula_unit": 1.0, "largest_atomic_spin_moment_μB": 0.98}, "measured": ["Measured at 175 K: a = 9.270 Å, b = 6.675 Å, c = 20.486 Å and β = 108.41° (McGuire et al., Chemistry of Materials, 2005; COD 4000520). The relaxed volume is 1.1% larger. In the measured cell, the relaxed fractional coordinates put every atom within 0.25 Å of its measured place."], "notes_on_the_results": {"notes": ["Relaxed Tl₂CeP₂S₇: space group P2_1/c, 48 atoms in the primitive cell, 25.35 Å³ per atom, 4.56 g/cm³", "Neighbours: Tl1 has 7 S at 3.09 to 3.71 Å [2 more S at 3.86 Å]. Tl2 has 9 S at 3.20 to 3.76 Å [1 more S at 3.94 Å]. Ce has 8 S at 2.87 to 3.25 Å. P1 has 3 S (1 at 2.00, 1 at 2.01 and 1 at 2.02 Å) and 1 P at 2.18 Å. P2 has 4 S (1 at 2.01, 2 at 2.03 and 1 at 2.05 Å). S1 and S6 have 1 P at 2.02 to 2.03 Å, 1 Ce at 2.89 to 2.91 Å and 3 Tl (1 at 3.09 to 3.20 and 2 at 3.47 to 3.76 Å). S2 and S3 have 1 P at 2.01 Å, 1 Ce at 2.87 to 2.94 Å and 2 Tl at 3.38 to 3.70 Å. S4 has 1 P at 2.00 Å, 3 Tl (1 at 3.17, 1 at 3.33 and 1 at 3.35 Å) and 1 Ce at 3.25 Å. S5 has 1 P at 2.05 Å, 2 Ce at 2.98 and 3.03 Å and 1 Tl at 3.41 Å. S7 has 1 P at 2.03 Å, 1 Ce at 2.90 Å and 2 Tl at 3.11 and 3.20 Å. The shortest Ce–P distance is 3.41 Å and Tl–P 3.52 Å.", "Formation energy: −0.887 eV per atom, from hcp Tl (space group P6_3/mmc), fcc Ce (space group Fm-3m, ferromagnetic in the lowest state that our search found in HSEsol), black P (space group Cmce; measured enthalpies usually start from red P or else from white P, which lies higher) and orthorhombic S₈ (space group Fddd).", "Magnetism: ferromagnetic, with a net moment of 1.00 μB per formula unit (μ₀M = 0.038 T). The moments within atomic spheres, whose radii are about 0.4 of each atom's shortest bond and so grow with it, are Ce 0.98 μB. This order is the lowest that a search in r²SCAN found from six collinear starts. HSEsol didn't give both parallel and opposed spins in states that can be compared, so no energy between orders is given.", "r²SCAN had relaxed the crystal to 26.38 Å³ per atom.", "Band gap (HSEsol): 3.10 eV, indirect, from Γ to the zone-boundary point k = (0.5, 0, 0). Both edges belong to the majority spin. The least direct gap within one spin is 3.13 eV, at the zone-boundary point k = (0.5, 0, 0). Spin–orbit coupling, which is left out, may narrow this gap. In our tests on 202 insulators with thallium, pooled over methods from PBE and r²SCAN to hybrids and G₀W₀, it took 0.15 eV off the gap in the median, and up to 1.0. On this structure r²SCAN's gap is 0.94 eV, and direct. Here k is in the reciprocal axes of the conventional cell."]}, "run_times": {"this_calculation": ["The learned potential PET-MAD, first guess at the structure, which DFT may not use (48 atoms): 18 s on 4 vCPUs (AMD EPYC).", "r²SCAN single point, 8 runs (48 atoms): from 95 s to 11 min (both of those: 12 k-points, spin-polarised, light settings) on 16 vCPUs, summing to 42 min.", "r²SCAN single point, 2 runs (48 atoms, spin-polarised): 12 min (36 k-points) and 17 min (48 k-points) on 32 vCPUs.", "r²SCAN relaxation, with its SCF unconverged, 2 runs (48 atoms, spin-polarised): 5.8 min (18 k-points) and 9.0 min (36 k-points) on 16 vCPUs (AMD EPYC).", "r²SCAN relaxation, 2 runs (48 atoms, spin-polarised): 15 min (36 k-points, 2 steps) and 37 min (18 k-points, 14 steps) on 32 vCPUs (AMD EPYC).", "r²SCAN relaxation (48 atoms, 36 k-points, spin-polarised, 2 steps): 34 min on 16 vCPUs (Intel Xeon).", "HSEsol single point, 3 runs (48 atoms, 6 k-points, spin-polarised): 1.7 to 3.0 h each on 32 vCPUs, summing to 7.0 h.", "PBEsol+U single point, with its SCF unconverged, 4 runs (48 atoms, 4 k-points, spin-polarised): 9.0 to 21 min each on 4 vCPUs (AMD EPYC), summing to 58 min.", "PBEsol+U single point, 2 runs (48 atoms, 4 k-points, spin-polarised): 5.5 to 5.8 min each on 16 vCPUs (AMD EPYC).", "PBEsol+U single point, 2 runs (48 atoms, 4 k-points, spin-polarised): 68 to 70 s each on 4 vCPUs (AMD EPYC).", "PBEsol+U search for the lowest filling of the orbitals, 2 runs (48 atoms, 4 k-points, spin-polarised, light settings): 3.7 to 4.9 min each on 4 vCPUs (AMD EPYC).", "HSEsol single point, with its SCF unconverged, 2 runs (48 atoms, 6 k-points, spin-polarised): 6.1 to 9.4 min each on 32 vCPUs.", "HSEsol relaxation (48 atoms, 6 k-points, spin-polarised, 8 steps): 9.2 h on 32 vCPUs (AMD EPYC).", "r²SCAN single point, with its SCF unconverged (48 atoms, 36 k-points, spin-polarised): 7.3 min on 16 vCPUs (AMD EPYC).", "HSEsol relaxation, unfinished (48 atoms, 6 k-points, spin-polarised): 10 h on 32 vCPUs (AMD EPYC).", "r²SCAN single point with band energies, with its SCF unconverged, 4 runs (48 atoms, 36 k-points, spin-polarised): from 7.2 min to 28 min (both of those: bands at 55 k-points) on 16 vCPUs, summing to 60 min.", "r²SCAN single point with band energies, 2 runs (48 atoms, 36 k-points, spin-polarised): 21 min (bands at 16 k-points) and 28 min (bands at 55 k-points) on 32 vCPUs.", "HSEsol single point with band energies (48 atoms, 4 k-points, bands at 1 k-point, spin-polarised): 27 min on 32 vCPUs (AMD EPYC).", "Together these used 980 vCPU-hours."]}}